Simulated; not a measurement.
{"material": "YCu₅ on 3C-SiC(110)", "family": "contacts to silicon carbide", "design": {"semiconductor": "3C-SiC", "face": "(110)", "contact": "YCu5"}, "name": "YCu₅ on 3C-SiC(110)", "semiconductor": "3C-SiC", "semiconductor_face": "(110)", "contact": "YCu5", "contact_structure": "relaxed from COD 2106139", "contact_space_group": "P6/mmm", "spin": "none, so any magnetic order is left out", "terminating_element": null, "segregated_element": null, "method": "Periodic cells of alternating semiconductor and contact, each with two interfaces and its own orientation of the contact, which takes the strain. The learned potential PET-MAD chose each cell's endings and arrangement. Our DFT code then relaxed all but the semiconductor's middle in r²SCAN (PAW, 480 eV). A barrier joins r²SCAN's Fermi level to the bulk's HSE06 band edges through the electrostatic potential in that middle, with spin–orbit coupling in the valence edge. It and the interface energy are means of the cell's two interfaces. The interface energy is against the bulk semiconductor and the strained contact, whose strain energy is the learned potential's, at the chemical potentials given, which are in the middle of any range that is left free, and against the pure element for any added atoms. That with no reservoir has each cell at the potentials that favour it least, of those that the two crystals allow. A relaxation has settled once its forces are under 0.12 eV/Å and the next step promises under 0.03 eV, or once they are under 0.35 eV/Å and two steps have gained under 0.03 eV.", "check_against_measurements": {"summary": "This method failed its comparison with measurements on such contacts. Against 8 published barriers of cleanly laid or reacted contacts on bare 6H-SiC, it was 0.39 eV off (root mean square), and 0.18 eV too high on average. Seven more, on oxygen-covered 3C-SiC, were 0.71 eV too low. Over all 15, the difference between two contacts was 0.51 eV off, which is worse than the 0.41 eV of predicting none, and had the right sign in only 12 of 23 pairs that differ by 0.2 eV or more. Most compounds, and interface energies, are unchecked. The calculated gaps are 0.11 to 0.14 eV under the measured ones in Hara's thesis (Kyoto University). So these values are this method's, and aren't known to be a real contact's.", "properties": {}}, "notes": ["with one cell, the barrier is that of the arrangement found, and another search could give a different one", "every interface is clean and at 0 K; the search lets the outer 3 to 4 Å of each crystal mix, which for a reactive metal can take up most or all of the contact, as that may be only 11 Å thick", "the search is short and can miss the lowest arrangement, and the barriers have no image lowering or band bending", "the k-mesh is shifted to leave out the zone's centre, so states at a band's very edge aren't sampled; a negative barrier means that the Fermi level lies in the band, and its size is rough", "VASP supplied the band edges' small steps from the k-mesh to the true extrema, and the spin–orbit shift"], "electron_barrier_eV": 0.76, "hole_barrier_eV": 1.46, "hse06_band_gap_eV": 2.22, "interface_energy_J_per_m2": 1.66, "interface_energy_with_no_reservoir_J_per_m2": 1.85, "values_are": "means over the cells", "cells_without_a_result": 0, "barrier_standard_error_eV": 0.27, "barrier_standard_error_is": "from the 0.27 eV by which such a contact's cells usually scatter", "chemical_potentials_against_the_elements_eV": {"Si": -0.36, "C": -0.36, "Y": -0.6, "Cu": -0.12}, "cells": [{"contact_face": "(10-10)", "contact_strains_percent": [6.7, -6.6], "area_angstrom2": 40.2, "formula": "C36Cu32Si36Y8", "electron_barrier_eV": 0.76, "hole_barrier_eV": 1.46, "interface_energy_J_per_m2": 1.66, "k_mesh": [6, 4, 1], "largest_force_eV_per_angstrom": 0.067, "relaxation_settled": true, "thickest_mixed_layer_angstrom": 0.0, "contact_atoms": 40, "contact_atoms_over_3.6_angstrom_from_the_semiconductors": 28, "structure_from_the_learned_potential": {"lattice_angstrom": [[3.079, 4.354, 0.0], [-6.157, 4.354, 0.0], [0.001, -0.014, 33.853]], "species": ["Cu", "Cu", "Cu", "Cu", "Cu", "Cu", "Cu", "Cu", "Y", "Y", "Cu", "Cu", "C", "C", "Si", "Si", "Si", "C", "Si", "C", "Si", "C", "Si", "C", "Si", "C", "Si", "C", "Si", "C", "Si", "C", "Si", "C", "Si", "C", "Si", "C", "Si", "C", "Si", "C", "Si", "C", "Si", "C", "Si", "C", "Si", "C", "Si", "C", "Si", "C", "Si", "C", "Si", "C", "Si", "C", "Si", "C", "Si", "C", "Si", "C", "Si", "C", "Si", "C", "Si", "C", "C", "Si", "C", "C", "Si", "Si", "C", "Si", "Si", "Si", "C", "C", "Cu", "Cu", "Y", "Y", "Cu", "Cu", "Cu", "Cu", "Cu", "Cu", "Cu", "Cu", "Cu", "Cu", "Y", "Y", "Cu", "Cu", "Cu", "Cu", "Cu", "Cu", "Cu", "Cu", "Cu", "Cu", "Y", "Y"], "cartesian_positions_angstrom": [[-3.075, 7.673, -13.384], [0.136, 5.695, -13.266], [-3.79, 3.542, -12.69], [0.766, 3.424, -12.592], [-0.617, 1.202, -12.539], [-2.162, 5.539, -12.515], [-1.603, 3.269, -11.821], [-4.405, 5.76, -11.755], [-2.714, 7.872, -10.603], [0.036, 5.236, -10.39], [-0.012, 2.162, -10.288], [-2.962, 4.615, -10.069], [-3.113, 3.223, -8.558], [0.035, 3.363, -8.516], [1.535, 2.228, -8.436], [-1.477, 2.31, -8.411], [-1.603, 6.528, -8.354], [-3.1, 7.589, -8.362], [-3.098, 4.317, -6.977], [-4.629, 5.419, -6.949], [0.025, 4.375, -6.957], [-1.525, 1.119, -6.935], [-0.012, 0.002, -6.93], [-1.548, 5.392, -6.891], [-1.548, 6.526, -5.376], [-3.088, 3.26, -5.4], [-4.613, 6.527, -5.394], [-3.082, 7.622, -5.376], [-1.535, 2.192, -5.385], [0.012, 3.274, -5.405], [-3.079, 4.354, -3.848], [-1.539, 5.442, -3.848], [-6.157, 4.354, -3.848], [-4.618, 5.442, -3.848], [0.0, 4.354, -3.848], [-1.539, 1.088, -3.848], [-1.539, 6.531, -2.309], [-3.079, 3.265, -2.309], [-4.618, 6.531, -2.309], [-3.079, 7.619, -2.309], [-1.539, 2.177, -2.309], [0.0, 3.265, -2.309], [-3.079, 4.354, -0.77], [-1.539, 5.442, -0.77], [-6.157, 4.354, -0.77], [-4.618, 5.442, -0.77], [0.0, 4.354, -0.77], [-1.539, 1.088, -0.77], [-1.539, 6.531, 0.77], [-3.079, 3.265, 0.77], [-4.618, 6.531, 0.77], [-3.079, 7.619, 0.77], [-1.539, 2.177, 0.77], [0.0, 3.265, 0.77], [-3.079, 4.354, 2.309], [-1.539, 5.442, 2.309], [-6.157, 4.354, 2.309], [-4.618, 5.442, 2.309], [0.0, 4.354, 2.309], [-1.539, 1.088, 2.309], [-1.539, 6.531, 3.848], [-3.079, 3.265, 3.848], [-4.618, 6.531, 3.848], [-3.079, 7.619, 3.848], [-1.539, 2.177, 3.848], [0.0, 3.265, 3.848], [-3.087, 4.349, 5.377], [-1.548, 5.436, 5.399], [-6.152, 4.35, 5.394], [-4.621, 5.445, 5.376], [0.005, 4.369, 5.385], [-1.526, 1.096, 5.404], [-3.086, 3.216, 6.891], [1.527, 2.178, 6.93], [0.014, 3.295, 6.934], [-3.089, 7.595, 6.946], [-1.514, 2.197, 6.958], [-1.558, 6.494, 6.976], [-4.638, 5.408, 8.361], [-3.139, 4.349, 8.358], [0.063, 4.484, 8.411], [-0.002, 0.045, 8.437], [-1.502, 1.18, 8.515], [-1.571, 5.399, 8.557], [-1.428, 6.781, 10.076], [1.532, 4.322, 10.286], [-1.501, 3.048, 10.388], [-4.257, 5.683, 10.605], [-2.868, 7.92, 11.76], [-0.06, 5.434, 11.817], [-3.701, 3.35, 12.513], [0.921, 3.367, 12.54], [-0.769, 1.235, 12.588], [-2.248, 5.702, 12.687], [-1.404, 3.5, 13.265], [-4.61, 5.487, 13.386], [-2.998, 4.458, 14.756], [0.064, 2.359, 14.744], [-3.036, 7.735, 14.742], [0.101, 5.62, 14.734], [-4.555, 5.575, 16.181], [-1.458, 3.419, 16.222], [-2.244, 5.586, 16.921], [0.846, 3.407, 16.937], [-3.786, 3.41, 16.931], [-0.692, 1.228, 16.916], [-3.018, 7.749, 17.673], [0.084, 5.599, 17.631], [-1.458, 6.635, 19.096], [1.604, 4.536, 19.108], [-4.578, 5.556, 19.109], [-1.436, 3.445, 19.115]]}, "structure_relaxed_in_r2scan": {"lattice_angstrom": [[3.079, 4.354, 0.0], [-6.157, 4.354, 0.0], [0.008, 0.008, 33.885]], "species": ["Cu", "Cu", "Cu", "Cu", "Cu", "Cu", "Cu", "Cu", "Y", "Y", "Cu", "Cu", "C", "C", "Si", "Si", "Si", "C", "Si", "C", "Si", "C", "Si", "C", "Si", "C", "Si", "C", "Si", "C", "Si", "C", "Si", "C", "Si", "C", "Si", "C", "Si", "C", "Si", "C", "Si", "C", "Si", "C", "Si", "C", "Si", "C", "Si", "C", "Si", "C", "Si", "C", "Si", "C", "Si", "C", "Si", "C", "Si", "C", "Si", "C", "Si", "C", "Si", "C", "Si", "C", "C", "Si", "C", "C", "Si", "Si", "C", "Si", "Si", "Si", "C", "C", "Cu", "Cu", "Y", "Y", "Cu", "Cu", "Cu", "Cu", "Cu", "Cu", "Cu", "Cu", "Cu", "Cu", "Y", "Y", "Cu", "Cu", "Cu", "Cu", "Cu", "Cu", "Cu", "Cu", "Cu", "Cu", "Y", "Y"], "cartesian_positions_angstrom": [[-3.096, 7.64, -13.404], [0.128, 5.68, -13.245], [-3.823, 3.512, -12.677], [0.754, 3.425, -12.586], [-0.62, 1.184, -12.549], [-2.171, 5.509, -12.526], [-1.617, 3.25, -11.829], [-4.425, 5.73, -11.776], [-2.794, 7.835, -10.615], [0.014, 5.25, -10.351], [0.002, 2.153, -10.286], [-2.971, 4.605, -10.086], [-3.1, 3.211, -8.562], [0.043, 3.371, -8.519], [1.544, 2.249, -8.42], [-1.469, 2.309, -8.402], [-1.605, 6.542, -8.364], [-3.094, 7.611, -8.366], [-3.091, 4.314, -6.974], [-4.618, 5.423, -6.948], [0.026, 4.381, -6.951], [-1.522, 1.124, -6.923], [-0.007, 0.014, -6.921], [-1.548, 5.4, -6.897], [-1.549, 6.526, -5.377], [-3.087, 3.259, -5.4], [-4.609, 6.532, -5.392], [-3.079, 7.625, -5.377], [-1.532, 2.194, -5.381], [0.014, 3.275, -5.403], [-3.079, 4.354, -3.848], [-1.539, 5.442, -3.848], [-6.157, 4.354, -3.848], [-4.618, 5.442, -3.848], [0.0, 4.354, -3.848], [-1.539, 1.088, -3.848], [-1.539, 6.531, -2.309], [-3.079, 3.265, -2.309], [-4.618, 6.531, -2.309], [-3.079, 7.619, -2.309], [-1.539, 2.177, -2.309], [0.0, 3.265, -2.309], [-3.079, 4.354, -0.77], [-1.539, 5.442, -0.77], [-6.157, 4.354, -0.77], [-4.618, 5.442, -0.77], [0.0, 4.354, -0.77], [-1.539, 1.088, -0.77], [-1.539, 6.531, 0.77], [-3.079, 3.265, 0.77], [-4.618, 6.531, 0.77], [-3.079, 7.619, 0.77], [-1.539, 2.177, 0.77], [0.0, 3.265, 0.77], [-3.079, 4.354, 2.309], [-1.539, 5.442, 2.309], [-6.157, 4.354, 2.309], [-4.618, 5.442, 2.309], [0.0, 4.354, 2.309], [-1.539, 1.088, 2.309], [-1.539, 6.531, 3.848], [-3.079, 3.265, 3.848], [-4.618, 6.531, 3.848], [-3.079, 7.619, 3.848], [-1.539, 2.177, 3.848], [0.0, 3.265, 3.848], [-3.088, 4.349, 5.377], [-1.547, 5.435, 5.399], [-6.148, 4.354, 5.391], [-4.618, 5.448, 5.376], [0.007, 4.37, 5.38], [-1.525, 1.098, 5.403], [-3.088, 3.223, 6.896], [1.532, 2.19, 6.919], [0.018, 3.3, 6.923], [-3.079, 7.599, 6.948], [-1.513, 2.204, 6.949], [-1.552, 6.491, 6.972], [-4.633, 5.434, 8.365], [-3.144, 4.365, 8.363], [0.07, 4.487, 8.4], [0.005, 0.072, 8.418], [-1.496, 1.194, 8.517], [-1.561, 5.387, 8.56], [-1.433, 6.777, 10.086], [1.543, 4.325, 10.282], [-1.525, 3.071, 10.346], [-4.335, 5.654, 10.613], [-2.886, 7.903, 11.771], [-0.074, 5.424, 11.823], [-3.709, 3.331, 12.52], [0.921, 3.36, 12.543], [-0.783, 1.245, 12.581], [-2.281, 5.686, 12.668], [-1.41, 3.5, 13.238], [-4.63, 5.464, 13.398], [-2.983, 4.452, 14.757], [0.04, 2.355, 14.748], [-3.04, 7.707, 14.764], [0.097, 5.601, 14.731], [-4.562, 5.566, 16.179], [-1.465, 3.411, 16.256], [-2.249, 5.585, 16.923], [0.845, 3.398, 16.955], [-3.792, 3.409, 16.95], [-0.692, 1.219, 16.919], [-3.024, 7.741, 17.696], [0.078, 5.593, 17.619], [-1.441, 6.634, 19.119], [1.581, 4.536, 19.128], [-4.579, 5.534, 19.111], [-1.438, 3.431, 19.144]]}}], "notes_on_the_results": {"notes": ["the search could add or remove atoms at the chemical potentials given, as if from a reservoir, and the interface energy includes what that gained; had the two crystals been their only source, with pure elements left over, the same cells would give 1.85 J/m², or less if those elements reacted in turn"]}, "run_times": ["structure search with the learned potential PET-MAD (112 atoms): 510 s on 16 vCPUs (Intel Xeon).", "r²SCAN relaxation in our DFT code (112 atoms): 146 s on 16 vCPUs (Intel Xeon).", "r²SCAN single point in our DFT code (112 atoms): 661 s on 16 vCPUs (Intel Xeon)."]}